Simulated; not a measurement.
{"formula": "LiBiNpS4", "space_group": "Imma", "property": "electric field gradients and quadrupole couplings", "method": {"name": "r²SCAN+rVV10", "program": "dft", "known_error": "In our tests on 74 crystals, none a known magnet or with a U, 83 quadrupole couplings lay typically 10% from the measured ones, but small ones can be far off, and in four salts with nearly degenerate d orbitals Fe's Mössbauer splittings were mostly 1.6 to 3 times too large."}, "notes": ["The gradients are for atoms at rest. Vzz is the tensor's principal value of largest size. A coupling is the size of eQVzz/h, for the isotope's tabulated quadrupole moment Q (Stone, IAEA, INDC(NDS)-0833, 2021, and for Bi arXiv:2503.19488). A site's number counts its element's sites in the structure's order. The gradients are calculated with harder PAW data than usual, which can change the gradients at elements other than Bi by about a tenth.", "Spin–orbit coupling is left out, which can move the gradients at and beside Bi and Np. In our tests it moved some heavy elements' by next to nothing, and Bi's in Bi₂Se₃ by over half.", "The gradients are those of the magnetic state, whose order, uneven filling of the orbitals or slight distortion can give a site a gradient or an asymmetry that the structure's symmetry forbids. Where it makes a site's atoms differ, the largest is given. An NQR line leaves out the hyperfine field of that order, which would split it.", "The remaining notes are on the crystal's structure and ground state.", "A partly filled 5f shell has several states in r²SCAN, and a calculation can end in one that is up to 0.1 eV per atom above the lowest, with another gap and another ranking of the magnetic orders.", "The ground state's moments on neptunium are the spins alone, without the orbital moments that spin–orbit coupling brings. The real moments on neptunium, and their order, may be quite different, or they may vanish.", "r²SCAN puts the filled 5f levels of neptunium too high and the empty ones too low, so the real gap may be much wider than r²SCAN's.", "r²SCAN+rVV10 can choose the wrong magnetic order, or give one to a crystal that really has none."], "caution": "Some of these results are doubtful; see the notes after them.", "structure": {"cell": {"a": 7.908, "b": 8.015, "c": 11.289}, "sites": [["Li", "4e", 0, 0.25, 0.6274], ["Bi", "4c", 0.25, 0.25, 0.25], ["Np", "4a", 0, 0, 0], ["S", "8h", 0, 0.0019, 0.2367], ["S", "8i", 0.2328, 0.25, 0.0015]], "relaxed_in": "r²SCAN+rVV10", "starting_structure": "a calculated one from the Alexandria database"}, "values": {"sites": {"Li": {"Vzz_1e21_V_per_m2": 0.008, "asymmetry": 0.02, "isotope": "7Li", "quadrupole_coupling_size_MHz": 0.0073, "highest_NQR_line_MHz": 0.0037}, "Bi": {"Vzz_1e21_V_per_m2": 7.19, "asymmetry": 0.99, "isotope": "209Bi", "quadrupole_coupling_size_MHz": 73.3, "highest_NQR_line_MHz": 11.2}, "Np": {"Vzz_1e21_V_per_m2": null}, "S1": {"Vzz_1e21_V_per_m2": -4.94, "asymmetry": 0.25, "isotope": "33S", "quadrupole_coupling_size_MHz": 8.29, "highest_NQR_line_MHz": 4.19}, "S2": {"Vzz_1e21_V_per_m2": 5.05, "asymmetry": 0.06, "isotope": "33S", "quadrupole_coupling_size_MHz": 8.47, "highest_NQR_line_MHz": 4.24}}}, "ground_state": {"method": "r²SCAN+rVV10", "program": "dft", "energy_above_hull_meV_per_atom": 21, "magnetic_order": "antiferromagnetic"}, "notes_on_the_results": {"notes": ["In 10²¹ V/m², Vzz comes out as +7.64 (asymmetry 0.83) at Np. That isn't given as a value, since the f shell may be partly filled, and this calculation can't be relied on for which of its orbitals are filled.", "By Löwdin's projections, Bi's p orbital along the axis of Vzz holds 0.69 electrons, and the two across it 0.72 each on average. These counts move charge from anions to cations, so they compare only between sites with like neighbours, and to about 0.03 electron. In our tests an imbalance of under 0.2 electron followed the gradient poorly.", "Where the asymmetry is near 1, Vzz's sign and axis say little."]}, "run_times": {"this_property": ["r²SCAN+rVV10 single point with electric field gradients (28 atoms, 64 k-points, spin-polarised, 800 eV cutoff): 17 min on 32 vCPUs (Intel Xeon).", "r²SCAN+rVV10 single point (28 atoms, 64 k-points, spin-polarised): 8.7 min on 16 vCPUs (Intel Xeon).", "Together these used 11 vCPU-hours."]}}